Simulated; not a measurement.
{"formula": "AuSn2", "space_group": "Pnnm", "property": "orbital make-up of the electronic states", "method": {"name": "r²SCAN, with Löwdin's projections of the states", "program": "our DFT code", "known_error": "In our tests on 61 crystals, our DFT code and VASP agreed within 0.05 eV on a centre and 1 point on a share nine times in ten, but another choice of orbitals often changes a share by 10 to 60% of itself, and typically moves a centre by 0.1 eV, or by 0.3 for an early metal's d and 0.7 for a metal's p."}, "notes": ["Our DFT code projects the states on free atoms' orbitals, made orthogonal by Löwdin's method, and our own script averages over energy, so counts and shares are approximate.", "A shell's centre is the mean energy of the middle 80% of its filled states, over all its element's atoms, and its marks are the means around their 10% and 90% points. Its count includes its share of the bonds, so a formally empty shell has one too.", "Energies are from the Fermi level, and states are counted down to −12 eV, or −17 for Sn 5s and Sn 5p. A shell may have gaps between its marks, so its centre is a mean and needn't be a level. Weight in a distant band can pull a mark far out, and the centre too.", "Densities of states are of both spins, and are converged to about 5%, except beside narrow peaks and in dips. Those at the Fermi level are averaged over about 0.1 eV, so beside a steep edge they take in its tail.", "The rest of the states lies in shells that aren't named, such as most elements' outer s, or in no orbital, as between the atoms. Most metals' empty p shells aren't projected on, so their neighbours' counts and shares take in part of that weight.", "These states are calculated without spin–orbit coupling, which would split Au 5d and Sn 5p."], "structure": {"cell": {"a": 5.613, "b": 6.979, "c": 3.875}, "sites": [["Au", "2a", 0, 0, 0], ["Sn", "4g", 0.1928, 0.3612, 0]], "relaxed_in": "r²SCAN", "starting_structure": "a calculated one from the Alexandria database"}, "values": {"filled_shells": {"Au 5d": {"electrons_per_atom": 9.5, "centre_eV": -5.37, "lower_mark_eV": -6.6, "upper_mark_eV": -4.3}, "Sn 5s": {"electrons_per_atom": 1.6, "centre_eV": -7.06, "lower_mark_eV": -9.6, "upper_mark_eV": -2.4}, "Sn 5p": {"electrons_per_atom": 2.5, "centre_eV": -2.98, "lower_mark_eV": -7.3, "upper_mark_eV": -0.5}}, "states_at_the_fermi_level_per_eV_per_atom": 0.31, "mean_states_per_eV_per_atom_in_ranges_from_the_fermi_level": {"−1.5 to 0 eV": 0.49, "−0.3 to 0 eV": 0.38, "0 to 0.3 eV": 0.27, "0 to 1.5 eV": 0.36}, "shares_at_the_fermi_level_percent": {"Sn 5p": 78, "Sn 5s": 9, "Au 5d": 5, "the rest": 8}, "states_at_the_fermi_level_per_eV_per_atom_of_its_element": {"Au 5d": 0.044, "Sn 5s": 0.044, "Sn 5p": 0.37}}, "ground_state": {"method": "r²SCAN", "program": "our DFT code", "energy_above_hull_meV_per_atom": 0, "magnetic_order": "none"}, "notes_on_the_results": {"notes": ["Within 1.5 eV of the Fermi level the density of states, per eV and atom and averaged over about 0.1 eV, is highest (0.58) at −1.05 eV. It stays above half of that from −2.03 to +0.08 eV, which reaches beyond those 1.5 eV. Within 1.5 eV of the Fermi level it is lowest (0.26) at +0.25 eV."]}, "run_times": {"this_property": ["Our DFT code, r²SCAN single point with density of states (6 atoms, 315 k-points, 2,040-point k-mesh for the density of states): 18 s on 16 vCPUs (AMD EPYC)."]}}